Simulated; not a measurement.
{"formula": "LaRh2Zn2B", "space_group": "P4/mmm", "property": "Bader charges", "method": {"name": "r²SCAN, with Bader's analysis of the density", "program": "our DFT code", "known_error": "In our tests on over 100 crystals, our DFT code's and VASP's mean charges of an element differed by 0.01 e in the median, and by about 0.3 e at most, in perchlorates, where our DFT code's match a calculation with all the electrons."}, "notes": ["A Bader charge is not an oxidation state: in a salt it's usually smaller, and in an alloy it also counts how the atoms share the space.", "Our own script averages the atoms' charges, and gives any maximum of the density on a bond between two like atoms of a non-metal or metalloid to those atoms.", "Electrons between the atoms, as in an electride, count as an atom's unless the density has a maximum there."], "values": {"mean_charges_e": {"La": 1.53, "Rh": -0.58, "Zn": -0.09, "B": -0.2}, "mean_basin_volumes_Å3": {"La": 21.8, "Rh": 18.0, "Zn": 15.9, "B": 8.7}}, "structure": {"cell": {"a": 4.133, "c": 5.755}, "sites": [["La", "1a", 0, 0, 0], ["Rh", "2e", 0, 0.5, 0.5], ["Zn", "2h", 0.5, 0.5, 0.2267], ["B", "1b", 0, 0, 0.5]], "relaxed_in": "r²SCAN", "starting_structure": "a calculated one from the Alexandria database"}, "ground_state": {"method": "r²SCAN", "program": "our DFT code", "energy_above_hull_meV_per_atom": 50, "magnetic_order": "none"}, "run_times": {"this_property": ["Our DFT code, r²SCAN single point with Bader charges (6 atoms, 864 k-points): 13 s on 4 vCPUs (AMD EPYC)."]}}